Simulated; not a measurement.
{"formula": "Co2P", "space_group": "Pnma", "property": "orbital make-up of the electronic states", "method": {"name": "r²SCAN, with Löwdin's projections of the states", "program": "our DFT code", "known_error": "In our tests on 61 crystals, our DFT code and VASP agreed within 0.05 eV on a centre and 1 point on a share nine times in ten, but another choice of orbitals often changes a share by 10 to 60% of itself, and typically moves a centre by 0.1 eV, or by 0.3 for an early metal's d and 0.7 for a metal's p."}, "notes": ["Our DFT code projects the states on free atoms' orbitals, made orthogonal by Löwdin's method, and our own script averages over energy, so counts and shares are approximate.", "A shell's centre is the mean energy of the middle 80% of its filled states, over all its element's atoms, and its marks are the means around their 10% and 90% points. Its count includes its share of the bonds, so a formally empty shell has one too.", "Energies are from the Fermi level, and states are counted down to −12 eV, or −17 for P 3p. A shell may have gaps between its marks, so its centre is a mean and needn't be a level. Weight in a distant band can pull a mark far out, and the centre too.", "Densities of states are of both spins, and are converged to about 5%, except beside narrow peaks and in dips. Those at the Fermi level are averaged over about 0.1 eV, so beside a steep edge they take in its tail.", "The rest of the states lies in shells that aren't named, such as most elements' outer s, or in no orbital, as between the atoms. Most metals' empty p shells aren't projected on, so their neighbours' counts and shares take in part of that weight.", "The remaining notes are on the crystal's structure and ground state.", "A real form can lie above another if it is made at high pressure or temperature. DFT can also misrank two forms, as r²SCAN puts rutile above anatase, and hcp Co above bcc.", "r²SCAN puts the magnetic metals Cr, Fe and Co too low in energy beside many of their compounds, so one that has been made can seem unstable, most of all where that element is among its competing phases.", "r²SCAN can give a metal moments that are too large, or that the real one lacks, and can choose the wrong order."], "caution": "The crystal's structure or ground state is in some doubt; see the notes after the results.", "values": {"filled_shells": {"Co 3d": {"electrons_per_atom": 7.9, "centre_eV": -2.37, "lower_mark_eV": -5.0, "upper_mark_eV": -0.8}, "P 3p": {"electrons_per_atom": 3.7, "centre_eV": -5.92, "lower_mark_eV": -7.9, "upper_mark_eV": -3.1}}, "states_at_the_fermi_level_per_eV_per_atom": 0.25, "mean_states_per_eV_per_atom_in_ranges_from_the_fermi_level": {"−1.5 to 0 eV": 1.08, "−0.3 to 0 eV": 0.33, "0 to 0.3 eV": 0.3, "0 to 1.5 eV": 0.54}, "shares_at_the_fermi_level_percent": {"Co 3d": 86, "P 3p": 8, "the rest": 7}, "states_at_the_fermi_level_per_eV_per_atom_of_its_element": {"Co 3d": 0.33, "P 3p": 0.059}}, "structure": {"cell": {"a": 5.738, "b": 3.455, "c": 6.435}, "sites": [["Co", "4c", 0.0373, 0.25, 0.1673], ["Co", "4c", 0.1397, 0.25, 0.5656], ["P", "4c", 0.2596, 0.25, 0.878]], "relaxed_in": "r²SCAN", "starting_structure": "a measured one from the Crystallography Open Database"}, "ground_state": {"method": "r²SCAN", "program": "our DFT code", "energy_above_hull_meV_per_atom": 50, "magnetic_order": "antiferromagnetic"}, "notes_on_the_results": {"notes": ["Within 1.5 eV of the Fermi level the density of states, per eV and atom and averaged over about 0.1 eV, is highest (1.77) at the lower end of that range. Within 1.5 eV of the Fermi level it is lowest (0.24) at −0.05 eV.", "The remaining notes are on the crystal's structure and ground state.", "The crystal lies 50 meV per atom above another structure of this formula, one built by analogy with a form of Rh₂P, in space group Fm-3m.", "In its magnetic order, a distortion shifts atoms by up to 0.01 Å, which is averaged out in the structure that is given."]}, "run_times": {"this_property": ["Our DFT code, r²SCAN single point with density of states (24 atoms, 160 k-points, 1,216-point k-mesh for the density of states, spin-polarised): 2.1 min on 16 vCPUs (AMD EPYC)."]}}